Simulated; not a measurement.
{"formula": "Ba3BiP", "space_group": "Pnma", "property": "refractive index and optical absorption", "method": {"name": "r²SCAN+rVV10 by independent particles, moved to HSE06's gap, without excitons, local fields, phonons or spin–orbit coupling", "program": "dft", "known_error": "In our tests on 54 crystals with direct gaps over 1.2 eV, it missed the refractive index measured below the gap by 3% on average, while Abbe numbers were about a quarter too high, and absorption near the edge was often only half the measured."}, "notes": ["If p, d or f levels of Bi form a band edge, spin–orbit coupling mixes them, which can brighten a weak or forbidden transition, though not one that parity forbids, and can shrink the spread between polarisations.", "The onsets share the error of HSE06's gap. In our tests on 56 compounds of Tl, Pb or Bi, HSE06 without spin–orbit coupling missed the measured gap by 0.5 eV on average, and was usually too wide."], "caution": "Some of these results are doubtful; see the notes after them.", "structure": {"cell": {"a": 8.824, "b": 11.883, "c": 8.239}, "sites": [["Ba", "4c", 0.0473, 0.25, 0.1125], ["Ba", "8d", 0.1937, 0.0573, 0.6896], ["Bi", "4c", 0.427, 0.25, 0.9758], ["P", "4a", 0, 0, 0]], "relaxed_in": "r²SCAN+rVV10", "starting_structure": "a guess, made by putting other elements into another crystal's structure, and relaxing or resizing it with learned potentials"}, "values": {"refractive_index_at_long_wavelengths": 2.85, "electronic_permittivity": 8.13, "refractive_index_at_589_nm": 3.93, "refractive_index_at_589_nm_by_polarisation": {"along a": 4.09, "along b": 3.91, "along c": 3.79}, "birefringence_at_long_wavelengths": 0.103, "birefringence_at_589_nm": 0.298, "abbe_number": null, "onset_of_direct_absorption_at_1_per_μm_eV": 1.45, "onset_above_band_gap_eV": 0.21, "onset_of_direct_absorption_at_10_per_μm_eV": 2.06, "direct_absorption_at_589_nm_per_μm": 12, "efficiency_of_an_ideal_solar_cell_0.5_μm_thick_by_direct_absorption_percent": 26.7}, "ground_state": {"method": "r²SCAN+rVV10", "program": "dft", "energy_above_hull_meV_per_atom": 0, "magnetic_order": "none"}, "notes_on_the_results": {"notes": ["Every transition is moved up by 0.26 eV, which makes the least direct gap 1.24 eV, as in HSE06. That is also its band gap.", "The transition across r²SCAN+rVV10's least direct gap, at Γ, is weak: its Kane energy 2|p|²/m is 0.52 eV, as a mean over polarisations (0.00 along a, 0.00 along b and 1.6 along c). The first transition at that point whose mean Kane energy is 1 eV or more lies 0.48 eV higher.", "Some polarisation reaches 1 per μm at 1.38 eV, and at 1.52 eV all of them do, a spread of 0.13 eV. By axis, it is first reached at 1.44 eV along a, 1.52 eV along b and 1.38 eV along c.", "Up to 8 eV, the mean ε₂, smoothed by 0.1 eV, has a peak of 12 at 2.6 eV.", "Light of 589 nm lies above the direct gap, so the index there is the real part of a complex one, which we haven't tested and which can change fast with the wavelength. The mean index doesn't rise from 656 nm to 486, where it is 3.68 and 3.64, so it has no Abbe number.", "Sunlight (AM1.5G) offers 38.3 mA/cm² above the band gap of 1.24 eV, of which a film 500 nm thick on a mirror, with no reflection at its front, absorbs 31.0. With only the radiative loss of a perfect absorber with that gap, a film's efficiency would be 26.7%.", "Spin–orbit coupling, which is left out, narrows the least direct gap by 0.18 eV, and may move the onsets by as much.", "The remaining notes are on the crystal's structure and ground state.", "Learned potentials relaxed some other structures of this formula and put them higher, and DFT didn't calculate them, so one may still be lower.", "Spin–orbit coupling narrows the gap in r²SCAN+rVV10 little, if at all. In our tests on such compounds of Pb, Bi or Po, that gap was typically 20 to 30% narrower than HSE06's, which may itself be too wide."]}, "run_times": {"this_property": ["HSE06 single point with band energies (20 atoms, 12 k-points, bands at 6 k-points): 40 s on 32 vCPUs (AMD EPYC).", "r²SCAN+rVV10 single point with independent-particle optics, 2 runs (20 atoms, 36 k-points): 36 s (1 k-point for the optics, 97 empty bands) and 16 min (202 empty bands, k·p interpolation between the k-points) on 16 vCPUs (AMD EPYC).", "Together these used 4.8 vCPU-hours."]}}